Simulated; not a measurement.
{"formula": "Ag2ZnSnS4", "space_group": "I-4", "property": "point defect", "of": {"defect": "S vacancy"}, "method": {"name": "DD-RSH-CAM supercell at one k-point, with the atoms held where r²SCAN left them after a search in PBEsol, and corrected for its size", "program": "VASP 6.6.1, with our DFT code for the band gap and the permittivities, and pydefect 0.10.1 for the correction", "known_error": "Seven anion vacancies' levels were 0.2 eV from measured ones on average."}, "notes": ["Charges from +2 to 0 were calculated, in a supercell of 48 atoms whose images lie 10.7 Å apart. There, at one mean-value k-point, away from Γ, VASP relaxed seven defect structures with PBEsol, and then, with r²SCAN, the best at each charge that the defect held. A relaxation stops, often at its first step in the second functional, once it is predicted to gain under 4 meV more in the first or 8 meV in the second, and that gain is counted. One that runs out of steps may have up to 50 meV left. The size correction (after Kumagai and Oba) uses a static permittivity of 9.5 to 9.9 by axis.", "VASP then ran DD-RSH-CAM on three of the defect's structures and on the perfect cell, with the atoms held. Those are the states that were stable in r²SCAN or might become so, and the hybrid hasn't tested any other charge. The valence-band top is the perfect cell's highest level, moved by r²SCAN's step from its k-point to the true top, and the gap of 2.1 eV is DD-RSH-CAM's by our DFT code. These values leave out spin–orbit coupling, which hardly changes the ground state's gap. DD-RSH-CAM's share of exact exchange falls from 100% at short range to 15% at long range, which is the inverse of the crystal's electronic permittivity, and is half way between at 0.4 Å.", "Only the nearest neighbours are listed, so longer bonds may be left out.", "The remaining notes are on the crystal's structure and ground state.", "r²SCAN puts Cu's and Ag's filled d levels too high, so such a compound's gap is typically 0.6 to 1.1 eV too narrow, and can close."], "caution": "Some of these results are doubtful; see the notes after them.", "values": {"host_band_gap_eV": 2.12, "stable_charges": [2, 0], "further_charges_may_be_stable": true, "transition_levels": [{"charges": "+2/0", "above_valence_band_eV": 0.66, "below_conduction_band_eV": 1.47}]}, "structure": {"cell": {"a": 5.818, "c": 10.861}, "sites": [["Ag", "2a", 0, 0, 0], ["Ag", "2c", 0, 0.5, 0.25], ["Zn", "2b", 0, 0, 0.5], ["Sn", "2d", 0, 0.5, 0.75], ["S", "8g", 0.2238, 0.2448, 0.6213]], "relaxed_in": "r²SCAN", "starting_structure": "a calculated one from the Alexandria database"}, "ground_state": {"method": "r²SCAN", "program": "our DFT code", "energy_above_hull_meV_per_atom": 0, "magnetic_order": "none"}, "notes_on_the_results": {"notes": ["As the Fermi level rises through the gap, the defect's charge goes from +2 to 0. (+2/0) lies 0.66 eV above the valence-band top and 1.47 eV below the conduction-band bottom. It takes more than one electron at once (negative U), and there the charge +1 lies 0.40 eV higher. No negative state was found to be stable in the gap.", "Counting from the valence-band top, the study from r²SCAN's energies, in HSE06's gap of 1.6 eV, has (+2/0) at 0.33 eV. That puts (+2/0) 1.31 eV below HSE06's conduction-band bottom.", "At a charge of +2, one Sn atom nearby moves 1.0 Å away from the site, and then has 3 S at 2.37 Å. At a charge of 0, its nearest Zn (at first 2.34 Å away) moves about 0.6 Å outwards, its nearest Sn (at first 2.42 Å away) moves about 0.6 Å inwards, and its 2 nearest Ag (at first 2.56 Å away) move about 0.55 Å outwards.", "No run was made at a negative charge, since the search stops where PBEsol shows no level of the defect's own for more electrons, so such a state isn't ruled out."]}, "run_times": {"this_property": ["Our DFT code, r²SCAN DFPT permittivity and Born charges with their ground state (8 atoms, 128 k-points, 432-point k-mesh for the density and further k-points of its own for the field's response): 83 s on 16 vCPUs (AMD EPYC).", "Our DFT code, RPA@r²SCAN dielectric matrix at one q-point with its ground state (8 atoms, 4 k-points, 767 empty bands, 150 eV screening cutoff): 13 s on 16 vCPUs (AMD EPYC).", "Our DFT code, DD-RSH-CAM single point (8 atoms, 75 k-points): 39 s on 16 vCPUs (AMD EPYC).", "Our DFT code, DD-RSH-CAM's screened stand-in single point with band energies (8 atoms, 75 k-points, bands at 1 k-point): 77 s on 16 vCPUs (AMD EPYC).", "Our DFT code, r²SCAN single point (8 atoms, 4×4×4 k-mesh): 9 s on 4 vCPUs (AMD EPYC).", "Our DFT code, HSE06 single point with band energies (8 atoms, 75 k-points, bands at 1 k-point): 49 s on 16 vCPUs (AMD EPYC).", "Our DFT code, r²SCAN single point with band energies (8 atoms, 5×5×5 k-mesh, bands at 4 k-points): 9 s on 4 vCPUs (AMD EPYC).", "Our DFT code, r²SCAN DFPT Γ-point phonons, permittivity and Born charges with their ground state (8 atoms, 128 k-points, 432-point k-mesh for the density and further k-points of its own for the field's response): 92 s on 16 vCPUs (AMD EPYC).", "pydefect, finite-size charge corrections, 8 runs: 2 s each on 4 vCPUs, summing to 16 s.", "Its runs, timed or not, include those on the perfect crystal, and the semilocal search for the defect's structures."]}}